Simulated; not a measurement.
{"material": "amorphous Ga₀.₇Nb₀.₃O₁.₈ on monolayer MoS₂", "family": "amorphous insulators on monolayer channels", "design": {"channel": "MoS2", "host": "Ga", "guest": "Nb", "share": 0.3, "nitrogen": 0}, "what": "one periodic stack of amorphous Ga₀.₇Nb₀.₃O₁.₈ and monolayer MoS₂, with two interfaces", "formula": "Ga31Mo12Nb13H8O83S24", "method": "A stack is periodic, with one perfect trigonal prismatic sheet of 12 formula units between the two faces of a film of the insulator. The film was melted and quenched alone by the learned potential PET-MAD, with every mass set to 25 u, and four hydrogens on each face, which extra anions balance (two H₂O in an oxide). Restraints kept it within 21 Å, the anions apart, and each hydrogen on an anion near its face. That potential, with D3's dispersion, laid the sheet on the film and set the stack's height. Then r²SCAN+rVV10 relaxed its atoms for up to about eight steps at Γ, and r²SCAN at one other k-point lined up the sheet and the film's middle by the potentials at their atoms. The insulator's edges are medians over 6 cells of the glass alone, which PET-MAD quenched and r²SCAN relaxed. They are from PBE0 with 1/ε∞ of exact exchange, in one snapshot of PET-MAD's zero-point and 300 K vibrations. The sheet is cut from the 2H crystal, as r²SCAN+rVV10 relaxes that. Its edges are the free sheet's in HSE06, each moved as spin–orbit coupling moves r²SCAN's. The code is our DFT code, but for the crystal, the spin–orbit shifts and the glass's ε∞, which are VASP's.", "check_against_measurements": {"summary": "This method failed its check, against 20 barriers for holes by photoemission on MoS₂ and WS₂ of one or more layers. A change of insulator was 1.31 eV off (root mean square), where 0.5 was allowed and predicting no change gives 1.28. The values were 1.0 eV off, and the worst, one each of TiO₂ and ZnO, 2.5 eV. Three changes of channel on silica were 0.95 eV off, against 0.57. Six conduction edges by internal photoemission were from 0.4 eV too low to 1.4 eV too high. These figures are from before hydrogen was tethered to the anions in the melt. The channel's gap, which the barrier for electrons subtracts, is unchecked, as are the density, the permittivity and the bonds.", "properties": {}}, "caveats": ["The barriers rest on the dipoles of the film's faces, which the potential and the assumed amount of hydrogen set, and the standard errors leave that out. The potential feels no long-range field, and nothing keeps a film unpolarised. So a stack's barriers are for the film's middle, between faces whose own can differ by 2 eV. An insulator that is grown on a sheet may meet it quite differently, and its screening of the sheet's gap isn't included.", "A stack has a gap if r²SCAN gives it over 0.3 eV at its one k-point. The others are averaged in, and the mean is unsound if they are the majority.", "By our own rule, a cell is partly crystallised if its cations' strongest Bragg peak is over half a perfect crystal's. Glassy ones have 0.15 to 0.4 of it, and some lie between.", "The hybrid's gaps of these glasses can miss those of real films by about 2 eV either way. Silica's is 9.9 eV against a measured 8.9 (Afanas'ev and Stesmans, 2000).", "The quick quench leaves defects in some films, such as molecules of water, or silicon with under four anions."], "this_stack": {"electron_barrier_ev": 0.892, "hole_barrier_ev": 2.919, "r2scan_gap_at_one_k_point_ev": 1.737}, "mean_of_all_stacks": {"electron_barrier_ev": 1.098, "hole_barrier_ev": 2.716, "percent_with_a_gap": 100.0}, "partly_crystallised": false, "strongest_bragg_peak_of_the_cations": 0.225, "closest_pair_across_without_hydrogen": {"atoms": "S–O", "angstrom": 2.93}, "hydrogens_on_no_anion": 0, "oxygens_with_two_or_more_hydrogens": 1, "quench_ps": 15.6, "structure_from_learned_potential": {"lattice_angstrom": [[11.0, 0.0, 0.0], [-5.5, 9.526, 0.0], [0.0, 0.0, 24.837]], "sites_fractional": [["Mo", 0.164, 0.6584, 0.0596], ["S", 0.8303, 0.3243, 0.9978], ["S", 0.8307, 0.3274, 0.1223], ["Mo", 0.3311, 0.9912, 0.06], ["S", 0.998, 0.6589, 0.997], ["S", 0.9979, 0.6588, 0.1225], ["Mo", 0.1653, 0.1589, 0.0604], ["S", 0.8303, 0.8237, 0.9976], ["S", 0.8304, 0.8247, 0.1223], ["Mo", 0.3306, 0.4915, 0.0599], ["S", 0.9984, 0.1603, 0.9988], ["S", 0.9967, 0.1584, 0.1225], ["Mo", 0.497, 0.8244, 0.0594], ["S", 0.1638, 0.4916, 0.9974], ["S", 0.1651, 0.493, 0.1227], ["Mo", 0.4974, 0.3247, 0.0602], ["S", 0.1647, 0.9922, 0.9977], ["S", 0.1645, 0.9916, 0.1227], ["Mo", 0.6634, 0.6574, 0.0597], ["S", 0.3307, 0.3247, 0.9974], ["S", 0.3314, 0.3258, 0.1229], ["Mo", 0.8303, 0.9907, 0.0595], ["S", 0.4969, 0.6577, 0.9969], ["S", 0.4975, 0.6589, 0.1223], ["Mo", 0.6644, 0.1582, 0.0601], ["S", 0.3305, 0.825, 0.997], ["S", 0.3302, 0.8242, 0.122], ["Mo", 0.8312, 0.4925, 0.0596], ["S", 0.4979, 0.1584, 0.9975], ["S", 0.4977, 0.1581, 0.1227], ["Mo", 0.9976, 0.8244, 0.0599], ["S", 0.6632, 0.4903, 0.9972], ["S", 0.6644, 0.4925, 0.1224], ["Mo", 0.9976, 0.3268, 0.0606], ["S", 0.6646, 0.992, 0.9969], ["S", 0.665, 0.9905, 0.1214], ["O", 0.8307, 0.3979, 0.3189], ["Ga", 0.0119, 0.5494, 0.6101], ["O", 0.4504, 0.8198, 0.585], ["Nb", 0.5026, 0.5006, 0.5085], ["O", 0.9563, 0.7158, 0.285], ["O", 0.3652, 0.6835, 0.2748], ["Ga", 0.8491, 0.542, 0.7179], ["O", 0.6475, 0.4987, 0.4718], ["Ga", 0.9381, 0.6442, 0.5211], ["Ga", 0.1676, 0.5446, 0.4151], ["O", 0.5659, 0.9535, 0.4762], ["O", 0.0948, 0.0567, 0.692], ["Ga", 0.6842, 0.3508, 0.4745], ["O", 0.0478, 0.9477, 0.8067], ["Ga", 0.9871, 0.909, 0.4396], ["O", 0.1295, 0.6292, 0.3539], ["Ga", 0.6753, 0.6675, 0.8649], ["Nb", 0.6406, 0.2335, 0.7932], ["O", 0.789, 0.1991, 0.8119], ["Ga", 0.4889, 0.7808, 0.4354], ["O", 0.9177, 0.9117, 0.368], ["O", 0.8853, 0.4396, 0.6666], ["O", 0.0948, 0.8427, 0.3945], ["Nb", 0.9723, 0.343, 0.8338], ["Nb", 0.258, 0.2225, 0.331], ["O", 0.2974, 0.5238, 0.3741], ["Ga", 0.4917, 0.2311, 0.5841], ["O", 0.3803, 0.4805, 0.7723], ["O", 0.7138, 0.9522, 0.5658], ["O", 0.4773, 0.636, 0.4766], ["O", 0.6346, 0.1744, 0.6022], ["O", 0.0209, 0.3987, 0.5801], ["O", 0.823, 0.6508, 0.8869], ["O", 0.4302, 0.2516, 0.3519], ["O", 0.597, 0.8179, 0.771], ["Ga", 0.8256, 0.8706, 0.5397], ["O", 0.0428, 0.3576, 0.3267], ["O", 0.5325, 0.6734, 0.673], ["Nb", 0.656, 0.7052, 0.7314], ["Ga", 0.9494, 0.3409, 0.5083], ["O", 0.1869, 0.6662, 0.6414], ["O", 0.999, 0.3981, 0.4333], ["O", 0.1162, 0.486, 0.7982], ["Ga", 0.7642, 0.248, 0.6586], ["O", 0.3673, 0.5124, 0.5737], ["O", 0.9211, 0.4343, 0.882], ["Nb", 0.0496, 0.2161, 0.6969], ["O", 0.4628, 0.2502, 0.767], ["O", 0.6937, 0.2766, 0.4099], ["O", 0.2815, 0.7206, 0.4434], ["O", 0.7045, 0.5617, 0.6878], ["Ga", 0.7076, 0.5728, 0.6137], ["O", 0.6786, 0.8513, 0.4186], ["O", 0.1448, 0.2313, 0.6232], ["O", 0.7073, 0.8443, 0.8743], ["O", 0.6635, 0.8961, 0.2955], ["O", 0.1576, 0.4103, 0.6951], ["Ga", 0.8768, 0.3043, 0.3735], ["Ga", 0.4823, 0.8806, 0.7509], ["Nb", 0.4407, 0.3879, 0.8197], ["O", 0.9743, 0.9923, 0.8958], ["O", 0.154, 0.0485, 0.3], ["O", 0.8218, 0.1172, 0.385], ["Nb", 0.155, 0.0474, 0.6141], ["Nb", 0.2677, 0.8401, 0.3819], ["Ga", 0.8052, 0.4999, 0.855], ["O", 0.8573, 0.453, 0.5065], ["O", 0.886, 0.6213, 0.5942], ["O", 0.648, 0.2341, 0.7153], ["O", 0.5089, 0.9586, 0.2206], ["Ga", 0.0289, 0.8698, 0.3248], ["Ga", 0.1933, 0.7756, 0.699], ["O", 0.3746, 0.9584, 0.5391], ["O", 0.2765, 0.2431, 0.8448], ["O", 0.8962, 0.7689, 0.4921], ["O", 0.0916, 0.539, 0.2504], ["O", 0.3043, 0.7227, 0.7432], ["O", 0.1651, 0.0451, 0.4693], ["O", 0.1084, 0.305, 0.5085], ["O", 0.2433, 0.9484, 0.7351], ["O", 0.3638, 0.3356, 0.481], ["O", 0.6573, 0.5961, 0.7917], ["O", 0.5078, 0.0385, 0.7924], ["O", 0.1985, 0.9039, 0.63], ["Ga", 0.7664, 0.9362, 0.3559], ["Nb", 0.5899, 0.0122, 0.5487], ["Ga", 0.3401, 0.0681, 0.4908], ["O", 0.1619, 0.2197, 0.3916], ["O", 0.9039, 0.0012, 0.4807], ["O", 0.8245, 0.4499, 0.783], ["O", 0.8712, 0.1681, 0.6752], ["Ga", 0.6952, 0.2613, 0.271], ["Ga", 0.5268, 0.162, 0.3753], ["O", 0.3807, 0.026, 0.4189], ["Ga", 0.0248, 0.8958, 0.7386], ["Ga", 0.0873, 0.1158, 0.8315], ["O", 0.7621, 0.1798, 0.2243], ["O", 0.565, 0.4215, 0.5785], ["Ga", 0.1746, 0.2175, 0.4658], ["Ga", 0.2582, 0.5368, 0.7484], ["O", 0.0434, 0.2484, 0.878], ["Nb", 0.4827, 0.8763, 0.289], ["O", 0.1104, 0.6709, 0.5421], ["O", 0.5019, 0.5085, 0.8785], ["O", 0.4553, 0.8462, 0.3703], ["O", 0.5813, 0.107, 0.3154], ["Ga", 0.9822, 0.5725, 0.3015], ["Nb", 0.219, 0.4939, 0.3051], ["Ga", 0.2639, 0.8023, 0.5817], ["O", 0.6645, 0.6921, 0.5701], ["O", 0.8353, 0.8393, 0.7187], ["O", 0.0382, 0.2032, 0.7743], ["Ga", 0.7668, 0.0388, 0.4542], ["O", 0.3963, 0.1834, 0.6526], ["O", 0.5326, 0.2033, 0.5101], ["O", 0.6166, 0.3408, 0.8498], ["O", 0.009, 0.7188, 0.7212], ["O", 0.2954, 0.142, 0.56], ["O", 0.616, 0.342, 0.233], ["O", 0.7805, 0.1751, 0.5041], ["O", 0.9828, 0.9451, 0.5845], ["Ga", 0.4974, 0.6874, 0.6024], ["Nb", 0.4156, 0.0985, 0.7129], ["Ga", 0.1809, 0.378, 0.5773], ["O", 0.2807, 0.3677, 0.2816], ["O", 0.3024, 0.8911, 0.3112], ["O", 0.4728, 0.9708, 0.6892], ["H", 0.8092, 0.1376, 0.2424], ["H", 0.6058, 0.4102, 0.2536], ["H", 0.6035, 0.0432, 0.2142], ["H", 0.1471, 0.6216, 0.2287], ["H", 0.87, 0.9475, 0.8878], ["H", 0.0329, 0.2269, 0.9167], ["H", 0.9884, 0.9133, 0.8877], ["H", 0.6716, 0.8681, 0.8426]]}, "structure_after_r2scan": {"lattice_angstrom": [[11.0, 0.0, 0.0], [-5.5, 9.526, 0.0], [0.0, 0.0, 24.837]], "sites_fractional": [["Mo", 0.1638, 0.659, 0.0586], ["S", 0.8299, 0.325, 0.9967], ["S", 0.8305, 0.3283, 0.1219], ["Mo", 0.3308, 0.9922, 0.0593], ["S", 0.9975, 0.6596, 0.9958], ["S", 0.9975, 0.6592, 0.1219], ["Mo", 0.1651, 0.1596, 0.0596], ["S", 0.8298, 0.8244, 0.9966], ["S", 0.8305, 0.8254, 0.1219], ["Mo", 0.3309, 0.4922, 0.0591], ["S", 0.9985, 0.1616, 0.9977], ["S", 0.9969, 0.159, 0.1223], ["Mo", 0.4971, 0.8254, 0.0587], ["S", 0.1638, 0.4919, 0.9961], ["S", 0.165, 0.4935, 0.1221], ["Mo", 0.4973, 0.3254, 0.0595], ["S", 0.1649, 0.9931, 0.9964], ["S", 0.1642, 0.9921, 0.1223], ["Mo", 0.6634, 0.6585, 0.059], ["S", 0.3311, 0.3254, 0.9963], ["S", 0.3313, 0.3262, 0.1225], ["Mo", 0.8306, 0.992, 0.0587], ["S", 0.4968, 0.6587, 0.996], ["S", 0.4973, 0.6593, 0.122], ["Mo", 0.6642, 0.1592, 0.0595], ["S", 0.3306, 0.826, 0.9959], ["S", 0.3298, 0.8244, 0.1216], ["Mo", 0.8305, 0.4932, 0.0587], ["S", 0.4977, 0.159, 0.9964], ["S", 0.4972, 0.1586, 0.1224], ["Mo", 0.9975, 0.8259, 0.059], ["S", 0.6627, 0.4911, 0.9962], ["S", 0.6642, 0.493, 0.122], ["Mo", 0.9972, 0.3271, 0.0598], ["S", 0.6641, 0.993, 0.9959], ["S", 0.6649, 0.9911, 0.1209], ["O", 0.8291, 0.3946, 0.319], ["Ga", 0.0126, 0.5494, 0.61], ["O", 0.4511, 0.8191, 0.5855], ["Nb", 0.5044, 0.5003, 0.5092], ["O", 0.9552, 0.7123, 0.2869], ["O", 0.3641, 0.6814, 0.2767], ["Ga", 0.85, 0.5438, 0.7172], ["O", 0.6482, 0.4975, 0.4722], ["Ga", 0.9368, 0.6429, 0.5211], ["Ga", 0.1675, 0.5395, 0.4155], ["O", 0.5665, 0.9523, 0.4765], ["O", 0.098, 0.0577, 0.6919], ["Ga", 0.6852, 0.35, 0.4744], ["O", 0.0538, 0.951, 0.807], ["Ga", 0.9873, 0.9086, 0.4397], ["O", 0.1251, 0.6263, 0.3566], ["Ga", 0.6724, 0.67, 0.865], ["Nb", 0.6433, 0.2391, 0.7928], ["O", 0.7931, 0.2055, 0.8104], ["Ga", 0.4886, 0.7789, 0.4357], ["O", 0.9169, 0.9102, 0.3683], ["O", 0.8859, 0.4401, 0.6665], ["O", 0.0948, 0.8425, 0.3958], ["Nb", 0.974, 0.3471, 0.8342], ["Nb", 0.2604, 0.2209, 0.3323], ["O", 0.2981, 0.5227, 0.3741], ["Ga", 0.4919, 0.2303, 0.5838], ["O", 0.3777, 0.4788, 0.7722], ["O", 0.714, 0.949, 0.5663], ["O", 0.4807, 0.6371, 0.4777], ["O", 0.6358, 0.1744, 0.6018], ["O", 0.0214, 0.399, 0.5802], ["O", 0.8236, 0.6575, 0.8852], ["O", 0.4298, 0.2501, 0.3563], ["O", 0.5992, 0.8213, 0.7706], ["Ga", 0.8262, 0.8707, 0.5396], ["O", 0.0438, 0.3576, 0.3279], ["O", 0.5331, 0.6744, 0.6734], ["Nb", 0.6586, 0.7091, 0.7314], ["Ga", 0.9492, 0.3387, 0.5085], ["O", 0.1873, 0.6654, 0.6417], ["O", 0.9973, 0.3946, 0.4336], ["O", 0.1115, 0.4844, 0.7945], ["Ga", 0.7647, 0.2481, 0.6586], ["O", 0.3677, 0.5119, 0.5745], ["O", 0.9216, 0.4399, 0.8805], ["Nb", 0.0504, 0.2157, 0.6966], ["O", 0.4633, 0.2516, 0.7667], ["O", 0.6935, 0.2732, 0.4104], ["O", 0.2826, 0.7162, 0.4438], ["O", 0.7056, 0.5641, 0.6878], ["Ga", 0.707, 0.5722, 0.6139], ["O", 0.6784, 0.8501, 0.4187], ["O", 0.1442, 0.2292, 0.6224], ["O", 0.7041, 0.8466, 0.8745], ["O", 0.663, 0.8964, 0.2955], ["O", 0.1608, 0.4095, 0.6934], ["Ga", 0.8764, 0.3021, 0.3734], ["Ga", 0.4838, 0.8833, 0.7509], ["Nb", 0.4399, 0.3886, 0.8199], ["O", 0.9711, 0.993, 0.8951], ["O", 0.1579, 0.0461, 0.3022], ["O", 0.8205, 0.1151, 0.3848], ["Nb", 0.1552, 0.0471, 0.6141], ["Nb", 0.2644, 0.8333, 0.3825], ["Ga", 0.8059, 0.5059, 0.8543], ["O", 0.8581, 0.452, 0.5064], ["O", 0.8846, 0.6189, 0.594], ["O", 0.6485, 0.2389, 0.7147], ["O", 0.5054, 0.9556, 0.2212], ["Ga", 0.0291, 0.8679, 0.3259], ["Ga", 0.1946, 0.7769, 0.6988], ["O", 0.3771, 0.9586, 0.5397], ["O", 0.2768, 0.2434, 0.8447], ["O", 0.8958, 0.7685, 0.4924], ["O", 0.0926, 0.5386, 0.2517], ["O", 0.3067, 0.7244, 0.7426], ["O", 0.1646, 0.0436, 0.4705], ["O", 0.1085, 0.3042, 0.5089], ["O", 0.2455, 0.9486, 0.7354], ["O", 0.3629, 0.3355, 0.4827], ["O", 0.6557, 0.5992, 0.7915], ["O", 0.5118, 0.0432, 0.7911], ["O", 0.2009, 0.9039, 0.6304], ["Ga", 0.7657, 0.9345, 0.3558], ["Nb", 0.59, 0.0103, 0.5489], ["Ga", 0.3404, 0.0666, 0.4909], ["O", 0.1618, 0.2183, 0.3922], ["O", 0.9048, 0.0017, 0.4807], ["O", 0.8217, 0.453, 0.7823], ["O", 0.8714, 0.1683, 0.6755], ["Ga", 0.6891, 0.2583, 0.2721], ["Ga", 0.5248, 0.1567, 0.3769], ["O", 0.3791, 0.0208, 0.4203], ["Ga", 0.0285, 0.8976, 0.7391], ["Ga", 0.0866, 0.1168, 0.8321], ["O", 0.7585, 0.18, 0.2252], ["O", 0.5647, 0.4203, 0.5789], ["Ga", 0.1748, 0.2164, 0.4663], ["Ga", 0.2591, 0.5375, 0.7468], ["O", 0.0462, 0.2525, 0.8778], ["Nb", 0.4819, 0.8749, 0.2895], ["O", 0.1102, 0.6726, 0.5427], ["O", 0.5, 0.5105, 0.878], ["O", 0.4555, 0.8459, 0.3709], ["O", 0.5766, 0.1021, 0.3164], ["Ga", 0.9817, 0.569, 0.3025], ["Nb", 0.2201, 0.4906, 0.3048], ["Ga", 0.2649, 0.8022, 0.5821], ["O", 0.6635, 0.6897, 0.5701], ["O", 0.8391, 0.8422, 0.7198], ["O", 0.04, 0.2016, 0.7733], ["Ga", 0.7665, 0.0375, 0.4541], ["O", 0.3985, 0.1845, 0.6524], ["O", 0.5324, 0.2036, 0.5099], ["O", 0.6174, 0.3452, 0.8491], ["O", 0.0103, 0.7198, 0.7208], ["O", 0.2954, 0.1393, 0.5602], ["O", 0.5975, 0.3315, 0.2376], ["O", 0.7799, 0.1728, 0.5046], ["O", 0.9837, 0.9425, 0.5843], ["Ga", 0.4987, 0.6871, 0.6027], ["Nb", 0.4176, 0.1006, 0.7132], ["Ga", 0.1813, 0.3781, 0.5776], ["O", 0.2813, 0.3646, 0.2823], ["O", 0.2991, 0.8852, 0.3122], ["O", 0.4766, 0.9741, 0.689], ["H", 0.8016, 0.1332, 0.243], ["H", 0.6264, 0.4263, 0.2483], ["H", 0.5985, 0.0404, 0.2135], ["H", 0.1486, 0.6209, 0.2297], ["H", 0.8662, 0.9493, 0.8881], ["H", 0.0331, 0.2293, 0.9166], ["H", 0.9834, 0.9122, 0.8883], ["H", 0.6686, 0.8714, 0.843]]}, "definitions": "The barrier for holes is the channel's valence edge less the insulator's, and that for electrons is the insulator's conduction edge less the channel's. By our own rule, the glass's valence edge passes over one filled level for every 20 anions, which in oxides usually puts it 0.2 to 0.7 eV under the highest, and with nitrogen can put it further. Its conduction edge passes over up to as many empty levels that are spread over fewer than ten atoms.", "run_times": ["r²SCAN and HSE06 on the channel in our DFT code, 2 runs (3 to 12 atoms): 8 to 30 s each on 16 vCPUs (AMD EPYC, Intel Xeon).", "melt, quench and vibrations of the glass with PET-MAD, 6 runs (112 atoms): 2,828 to 3,188 s each on 4 vCPUs (AMD EPYC).", "r²SCAN relaxation of the glass in our DFT code, 6 runs (112 atoms): 239 to 652 s each on 16 vCPUs (AMD EPYC).", "levels of the glass in our DFT code, once with HSE06 and twice with dielectric-dependent PBE0, 6 runs (112 atoms): 345 to 724 s each on 16 vCPUs (AMD EPYC, Intel Xeon).", "melt and quench of the film with PET-MAD, 16 runs (135 atoms): 1,476 to 3,249 s each on 4 vCPUs (AMD EPYC, Intel Xeon).", "relaxation of the sheet on the film with PET-MAD and D3, 16 runs (171 atoms): 397 to 659 s each on 4 vCPUs (AMD EPYC, Intel Xeon).", "r²SCAN+rVV10 relaxation of the stack in our DFT code, 16 runs (171 atoms): 58 to 159 s each on 16 vCPUs (AMD EPYC, Intel Xeon)."]}